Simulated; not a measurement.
{"material": "amorphous Sr₂Y₂O₅ on 4H-SiC", "family": "amorphous insulators on GaN and silicon carbide", "design": {"channel": "4H-SiC", "host": "Y", "guest": "Sr", "share": 0.5, "nitrogen": 0}, "what": "one cell of amorphous Sr₂Y₂O₅", "formula": "Sr22Y22O55", "method": "Quenched from the melt with the learned potential PET-MAD, which also gave the vibrations, and relaxed with its cell in r²SCAN (our DFT code). The gap with vibrations is from one snapshot, so its difference from the gap at rest is noisy. A gap is at Γ. It passes over one filled level for every 20 anions, and up to as many empty ones that are spread over fewer than ten atoms. The optical permittivity is from r²SCAN in VASP.", "check_against_measurements": {"summary": "Barriers for holes were compared with 18 photoemission values from three groups, mostly of simple oxides on GaN. A change of insulator within one group's values was 0.63 eV off, against 1.03 eV for predicting no change, but among the metal oxides alone it was hardly better than predicting no change. Barriers for electrons failed the same check (1.6 eV off, no better than no change), and oxynitrides, the interface's own dipole and the other properties are unchecked.", "properties": {"barrier for holes": {"bar": "missed, with an error in a change of 0.63 eV, where 0.5 was allowed and predicting no change gives 1.03", "least_change_taken_as_resolved": "0.65 eV"}}, "failed": {"barrier for electrons": "an error in a change of 1.63 eV, against a bar of 0.50 and 1.60 for predicting no change"}}, "known_limit": "Against 12 measured cases on GaN and SiC, ten of this method's conduction edges were within about 0.8 eV, as often high as low. MgO's was about 3 eV too low, and that of an oxide of Al and Ti 1.5 eV too high. So a change in the barrier for electrons between insulators was no better than predicting none.", "caveats": ["By our own rule, a cell is partly crystallised if its cations' strongest Bragg peak is over half a perfect crystal's. Glassy ones have 0.15 to 0.4 of it, and some lie between.", "The hybrid's gaps of these glasses can miss those of real films by about 2 eV either way. Silica's is 9.9 eV against a measured 8.9 (Afanas'ev and Stesmans, 2000), and MgO's barriers on GaN are 2.3 eV for holes and 0.1 for electrons, against a measured 1.2 and 2.8 (Supardan and colleagues, 2019)."], "quench_ps": 13.8, "partly_crystallised": true, "density_g_cm3": 4.587, "optical_permittivity_zz": 3.492, "gap_ev": {"r2scan": 3.23, "hse06": 4.189, "dielectric_dependent_pbe0": 5.226, "dielectric_dependent_pbe0_with_vibrations": 4.98}, "cations": {"Sr": {"anions_around": 5.682, "median_bond_angstrom": 2.54}, "Y": {"anions_around": 5.636, "median_bond_angstrom": 2.256}}, "largest_force_left_ev_angstrom": 0.04, "structure_from_learned_potential": {"lattice_angstrom": [[12.075, 0.0, 0.0], [0.0, 12.075, 0.0], [0.0, 0.0, 12.075]], "sites_fractional": [["Y", 0.1244, 0.0812, 0.8029], ["Y", 0.9379, 0.0703, 0.0316], ["O", 0.8178, 0.205, 0.0434], ["Sr", 0.7342, 0.8359, 0.0784], ["Sr", 0.2014, 0.2717, 0.2972], ["O", 0.2285, 0.7064, 0.6593], ["Y", 0.7731, 0.9876, 0.2991], ["Sr", 0.7913, 0.6081, 0.8612], ["O", 0.279, 0.9552, 0.6839], ["O", 0.8851, 0.6956, 0.0832], ["Y", 0.9231, 0.7706, 0.2607], ["O", 0.8594, 0.1221, 0.3741], ["Y", 0.6967, 0.3296, 0.1012], ["Sr", 0.9549, 0.3473, 0.9433], ["O", 0.4598, 0.9948, 0.4722], ["O", 0.0402, 0.4741, 0.0952], ["O", 0.1018, 0.7508, 0.1819], ["Y", 0.1224, 0.5463, 0.2763], ["O", 0.1633, 0.6653, 0.8933], ["O", 0.6431, 0.48, 0.7861], ["Sr", 0.1045, 0.3237, 0.5846], ["Sr", 0.5567, 0.5429, 0.9723], ["Y", 0.0513, 0.6081, 0.7408], ["O", 0.9948, 0.1648, 0.8816], ["O", 0.9507, 0.9441, 0.6376], ["O", 0.3967, 0.7085, 0.8444], ["O", 0.558, 0.451, 0.1571], ["O", 0.9034, 0.9423, 0.173], ["Sr", 0.4636, 0.0205, 0.2661], ["O", 0.0885, 0.9098, 0.8867], ["Y", 0.588, 0.0609, 0.5681], ["O", 0.569, 0.2619, 0.9832], ["Sr", 0.576, 0.8129, 0.7696], ["O", 0.4239, 0.4566, 0.6552], ["Sr", 0.2289, 0.5329, 0.0287], ["Sr", 0.5983, 0.5662, 0.6036], ["Y", 0.8316, 0.8074, 0.5527], ["Y", 0.8824, 0.5235, 0.1465], ["O", 0.1739, 0.4796, 0.6967], ["Sr", 0.6579, 0.0842, 0.9681], ["O", 0.7862, 0.3857, 0.2599], ["O", 0.3042, 0.294, 0.4693], ["Y", 0.7807, 0.2777, 0.4171], ["Sr", 0.495, 0.3318, 0.804], ["Sr", 0.7895, 0.3595, 0.6967], ["Sr", 0.9117, 0.5324, 0.4847], ["O", 0.7379, 0.8019, 0.277], ["O", 0.9409, 0.5958, 0.3022], ["O", 0.9472, 0.8752, 0.4079], ["O", 0.1067, 0.0782, 0.1039], ["O", 0.7373, 0.4305, 0.5172], ["O", 0.2641, 0.4418, 0.2054], ["O", 0.9265, 0.4753, 0.7765], ["O", 0.2447, 0.6443, 0.3648], ["O", 0.7783, 0.4597, 0.0111], ["O", 0.735, 0.6716, 0.4726], ["Y", 0.3243, 0.5541, 0.77], ["Sr", 0.1012, 0.8255, 0.5345], ["O", 0.7052, 0.9402, 0.4781], ["O", 0.6429, 0.0145, 0.1702], ["Y", 0.6072, 0.7949, 0.4169], ["O", 0.2255, 0.9049, 0.3893], ["O", 0.1142, 0.1375, 0.6396], ["O", 0.3644, 0.9296, 0.9078], ["Y", 0.2495, 0.8158, 0.8056], ["Y", 0.9691, 0.096, 0.5239], ["Y", 0.2726, 0.0542, 0.0484], ["O", 0.4585, 0.1892, 0.6543], ["Y", 0.0449, 0.7589, 0.0007], ["Y", 0.3986, 0.0569, 0.7762], ["O", 0.8195, 0.9622, 0.939], ["O", 0.6178, 0.2121, 0.4689], ["O", 0.7668, 0.7871, 0.724], ["O", 0.9727, 0.6853, 0.5931], ["O", 0.9032, 0.2632, 0.5591], ["O", 0.4952, 0.4855, 0.4335], ["O", 0.104, 0.1373, 0.4117], ["Sr", 0.0742, 0.9967, 0.282], ["Sr", 0.4077, 0.3236, 0.0874], ["O", 0.4538, 0.7709, 0.3269], ["O", 0.5985, 0.7403, 0.9729], ["Y", 0.8991, 0.884, 0.7996], ["O", 0.5742, 0.0128, 0.7585], ["Sr", 0.3621, 0.8189, 0.5224], ["O", 0.2793, 0.1451, 0.8834], ["Sr", 0.2737, 0.5148, 0.5113], ["Sr", 0.4168, 0.5626, 0.2649], ["Y", 0.4693, 0.3242, 0.5184], ["Sr", 0.6667, 0.5215, 0.3411], ["O", 0.3436, 0.1605, 0.1756], ["O", 0.0984, 0.4453, 0.4192], ["O", 0.9502, 0.7209, 0.8528], ["O", 0.3464, 0.672, 0.1101], ["Sr", 0.2719, 0.0897, 0.5141], ["O", 0.35, 0.9141, 0.1377], ["O", 0.3768, 0.4541, 0.9163], ["Y", 0.2765, 0.7906, 0.2542], ["Y", 0.4285, 0.794, 0.0134], ["O", 0.5338, 0.755, 0.5825]]}, "structure_after_r2scan": {"lattice_angstrom": [[12.22, 0.227, 0.354], [0.227, 11.943, -0.305], [0.354, -0.305, 11.838]], "sites_fractional": [["Y", 0.0975, 0.0644, 0.7725], ["Y", 0.9459, 0.0685, 0.0191], ["O", 0.7967, 0.1589, 0.0997], ["Sr", 0.7303, 0.8251, 0.0678], ["Sr", 0.186, 0.2741, 0.2809], ["O", 0.2284, 0.6761, 0.6678], ["Y", 0.7698, 0.0295, 0.2316], ["Sr", 0.7842, 0.6007, 0.8578], ["O", 0.2575, 0.939, 0.6744], ["O", 0.8761, 0.6864, 0.1126], ["Y", 0.8863, 0.771, 0.2894], ["O", 0.8301, 0.1105, 0.3779], ["Y", 0.7159, 0.3324, 0.0904], ["Sr", 0.0232, 0.3664, 0.9097], ["O", 0.4902, 0.9836, 0.4584], ["O", 0.0651, 0.4638, 0.1053], ["O", 0.1284, 0.728, 0.1788], ["Y", 0.1262, 0.561, 0.2921], ["O", 0.1575, 0.6718, 0.9054], ["O", 0.6343, 0.4705, 0.7918], ["Sr", 0.0824, 0.334, 0.5956], ["Sr", 0.5379, 0.5477, 0.9733], ["Y", 0.0542, 0.6114, 0.7509], ["O", 0.9827, 0.1734, 0.8759], ["O", 0.9641, 0.9596, 0.6562], ["O", 0.3882, 0.6928, 0.8518], ["O", 0.5798, 0.4585, 0.1571], ["O", 0.9216, 0.9233, 0.1523], ["Sr", 0.4488, 0.0138, 0.2534], ["O", 0.0722, 0.9103, 0.8937], ["Y", 0.5851, 0.0774, 0.5744], ["O", 0.5875, 0.2713, 0.9782], ["Sr", 0.5954, 0.8364, 0.7459], ["O", 0.4142, 0.4414, 0.6605], ["Sr", 0.2363, 0.5552, 0.0467], ["Sr", 0.5777, 0.555, 0.6174], ["Y", 0.8419, 0.8259, 0.5617], ["Y", 0.9019, 0.5096, 0.153], ["O", 0.1579, 0.4533, 0.7554], ["Sr", 0.6512, 0.0792, 0.9559], ["O", 0.7929, 0.3881, 0.2578], ["O", 0.2987, 0.2909, 0.4483], ["Y", 0.7806, 0.2855, 0.4198], ["Sr", 0.4985, 0.3151, 0.8026], ["Sr", 0.7884, 0.3552, 0.7039], ["Sr", 0.9105, 0.5478, 0.5067], ["O", 0.727, 0.8594, 0.2772], ["O", 0.9479, 0.596, 0.3117], ["O", 0.9637, 0.8823, 0.4179], ["O", 0.0995, 0.091, 0.1044], ["O", 0.7399, 0.4495, 0.5205], ["O", 0.2753, 0.456, 0.2199], ["O", 0.9282, 0.4804, 0.7326], ["O", 0.2445, 0.6632, 0.3878], ["O", 0.8299, 0.4337, 0.9973], ["O", 0.7706, 0.7085, 0.4379], ["Y", 0.3114, 0.5352, 0.7865], ["Sr", 0.1165, 0.8193, 0.5298], ["O", 0.6954, 0.9311, 0.5578], ["O", 0.613, 0.0011, 0.135], ["Y", 0.6111, 0.8272, 0.4239], ["O", 0.244, 0.9137, 0.3836], ["O", 0.1057, 0.1431, 0.6201], ["O", 0.3597, 0.927, 0.8932], ["Y", 0.245, 0.8049, 0.8113], ["Y", 0.9643, 0.0893, 0.5073], ["Y", 0.2611, 0.0579, 0.0338], ["O", 0.4268, 0.1788, 0.6361], ["Y", 0.028, 0.7661, 0.0278], ["Y", 0.373, 0.0524, 0.7599], ["O", 0.818, 0.9582, 0.9366], ["O", 0.6207, 0.2324, 0.4904], ["O", 0.7762, 0.7722, 0.7299], ["O", 0.9838, 0.7059, 0.615], ["O", 0.898, 0.2613, 0.5512], ["O", 0.4942, 0.4819, 0.4385], ["O", 0.0946, 0.1319, 0.3894], ["Sr", 0.0858, 0.9748, 0.2649], ["Sr", 0.4226, 0.3279, 0.1002], ["O", 0.466, 0.7677, 0.3267], ["O", 0.6049, 0.7398, 0.9491], ["Y", 0.9075, 0.8646, 0.8044], ["O", 0.5573, 0.0443, 0.7666], ["Sr", 0.3664, 0.8051, 0.5154], ["O", 0.2448, 0.1338, 0.8652], ["Sr", 0.2722, 0.5138, 0.5119], ["Sr", 0.4313, 0.5638, 0.2729], ["Y", 0.4546, 0.3194, 0.5126], ["Sr", 0.6731, 0.532, 0.3495], ["O", 0.3381, 0.1638, 0.1579], ["O", 0.098, 0.463, 0.4414], ["O", 0.9417, 0.7061, 0.8807], ["O", 0.3856, 0.6686, 0.1064], ["Sr", 0.2633, 0.0945, 0.4966], ["O", 0.3292, 0.913, 0.1281], ["O", 0.3766, 0.4402, 0.9278], ["Y", 0.2928, 0.7842, 0.2507], ["Y", 0.4354, 0.8002, 0.9988], ["O", 0.5359, 0.746, 0.5769]]}, "run_times": ["r²SCAN and HSE06 on the channel's crystal in our DFT code (8 atoms): 8 s on 16 vCPUs (Intel Xeon).", "melt, quench and vibrations of the glass with PET-MAD, 6 runs (99 atoms): 1,031 to 2,502 s each on 4 vCPUs (AMD EPYC).", "r²SCAN relaxation of the glass in our DFT code, 6 runs (99 atoms): 324 to 626 s each on 16 vCPUs (AMD EPYC, Intel Xeon).", "levels of the glass in our DFT code, once with HSE06 and twice with dielectric-dependent PBE0, 6 runs (99 atoms): 222 to 485 s each on 16 vCPUs (AMD EPYC, Intel Xeon).", "melt and quench of the insulator on the channel with PET-MAD, 10 runs (270 atoms): 1,021 to 1,315 s each on 16 vCPUs (AMD EPYC).", "r²SCAN relaxation of the stack in our DFT code, 10 runs (366 atoms): 287 to 1,108 s each on 16 vCPUs (Intel Xeon)."]}